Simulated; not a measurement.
{"formula": "LiNiAsO4", "space_group": "Pnma", "property": "orbital make-up of the electronic states", "method": {"name": "r²SCAN+U (U = 2.4 eV on Ni), with Löwdin's projections of the states", "program": "our DFT code", "known_error": "In our tests on eleven compounds of Cr to Ni, VASP's U, which acts on other orbitals than our DFT code's, gave the d states 1 to 9 points more of the valence edge, in one made the lowest empty state another band's, and moved the d states' centre up by up to 0.4 eV and the anion's p down by up to 0.6 in the five where those were compared, while another choice of orbitals often changes a share by 10 to 60% of itself."}, "notes": ["Our DFT code projects the states on free atoms' orbitals, made orthogonal by Löwdin's method, and our own script averages over energy, so counts and shares are approximate.", "A shell's centre is the mean energy of the middle 80% of its filled states, over all its element's atoms, and its marks are the means around their 10% and 90% points. Its count includes its share of the bonds, so a formally empty shell has one too.", "What a shell has below the lowest energy that is counted, as in the 2s bands of N, O and F, is left out, so its count can be short.", "Energies are from the valence-band top, and states are counted down to −12 eV, or −17 for As 4s. A shell may have gaps between its marks, so its centre is a mean and needn't be a level. Weight in a distant band can pull a mark far out, and the centre too.", "The U lowers the filled states of the shell that it acts on and raises the empty ones, so these figures depend on its size.", "The shares of the highest filled and the lowest empty state are means over any states that are degenerate with them. Those within 0.3 eV can differ, since a flatter band nearby can outweigh that state.", "The remaining notes are on the crystal's structure and ground state.", "In our tests on oxides of divalent Mn or Ni, the gap in r²SCAN with a U was mostly too narrow, by up to 1.8 eV.", "r²SCAN+U can choose the wrong magnetic order, or give one to a crystal that really has none."], "caution": "Some of these results are doubtful; see the notes after them.", "structure": {"cell": {"a": 10.294, "b": 5.909, "c": 4.861}, "sites": [["Li", "4a", 0, 0, 0], ["Ni", "4c", 0.2283, 0.25, 0.4926], ["As", "4c", 0.4065, 0.25, 0.9336], ["O", "4c", 0.0574, 0.25, 0.7058], ["O", "4c", 0.4043, 0.25, 0.2781], ["O", "8d", 0.1691, 0.5284, 0.273]], "relaxed_in": "r²SCAN+U (U = 2.4 eV on Ni)", "starting_structure": "a calculated one from the Materials Project"}, "values": {"filled_shells": {"Ni 3d": {"electrons_per_atom": 8.2, "centre_eV": -2.1, "lower_mark_eV": -4.7, "upper_mark_eV": -0.4}, "As 4s": {"electrons_per_atom": 0.6, "centre_eV": -8.55, "lower_mark_eV": -8.7, "upper_mark_eV": -7.1}, "As 4p": {"electrons_per_atom": 1.2, "centre_eV": -4.95, "lower_mark_eV": -6.0, "upper_mark_eV": -2.6}, "O 2p": {"electrons_per_atom": 5.1, "centre_eV": -2.73, "lower_mark_eV": -6.0, "upper_mark_eV": -0.5}}, "shares_within_0.3_eV_of_the_valence_band_top_percent": {"O 2p": 65, "Ni 3d": 32, "the rest": 2}, "shares_within_0.3_eV_of_the_conduction_band_bottom_percent": {"O 2p": 21, "As 4s": 16, "Ni 3d": 2, "As 4p": 1, "the rest": 60}, "shares_of_the_highest_filled_state_percent": {"O 2p": 66, "Ni 3d": 31, "the rest": 2}, "shares_of_the_lowest_empty_state_percent": {"O 2p": 18, "As 4s": 16, "As 4p": 1, "the rest": 65}}, "ground_state": {"method": "r²SCAN+U", "program": "our DFT code", "energy_above_hull_meV_per_atom": 5, "magnetic_order": "antiferromagnetic"}, "notes_on_the_results": {"notes": ["The rest of the states lies in shells that aren't named, such as most elements' outer s, or in no orbital, as between the atoms. At the conduction-band bottom it is so large that the named shells are a poor description. Most metals' empty p shells aren't projected on, so their neighbours' counts and shares take in part of that weight."]}, "run_times": {"this_property": ["Our DFT code, r²SCAN+U single point with density of states (28 atoms, 75 k-points, 720-point k-mesh for the density of states, spin-polarised): 4.4 min on 16 vCPUs (AMD EPYC)."]}}